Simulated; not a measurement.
{"formula": "Sn5Se4", "space_group": "P2_1/c", "property": "lattice thermal conductivity", "of": {"temperature_K": 300}, "method": {"name": "the phonons' Boltzmann equation with three-phonon, four-phonon and isotope scattering, and wave-like tunnelling between branches, on forces from r²SCAN+rVV10", "program": "The DFT code, phono3py 4.13 and FourPhonon 1.3, with our own scripts for the force constants", "known_error": "In our test of r²SCAN near 300 K on 7 crystals with such strongly damped phonons, it was typically a factor of 1.4 from the measured value, and mostly too low."}, "notes": ["The conductivity is a mean over directions, for the perfect lattice as it is at 0 K, whether or not that survives to this temperature.", "The force constants were fitted to the forces in 78 randomly displaced supercells, with Born charges found by perturbation theory with r²SCAN.", "The strongest bonds set the cubic forces' share, which says little of a loosely held atom.", "The carriers' medians are weighted by the heat that each mode carries, and that of the free path needn't be the product of the other two. These medians follow whichever modes still carry the heat, so more scattering can raise them.", "Branches are counted from the lowest at each wavevector.", "The phonons' mesh has 385 wavevectors, and a listed mode's share of the heat is that of all its equivalent wavevectors together. The modes nearest Γ also stand for the longer waves that the mesh misses, so their shares, and those of the lowest frequencies, depend on the mesh. The four-phonon rates are sampled at random, so the lifetime and share of a mode that is scattered mostly that way can be far off.", "Tunnelling between branches is in the conductivity, and is left out of the shares of the heat and of the medians.", "An element's sites are numbered in the order in which the structure lists them.", "Wavevectors q are in the reciprocal axes of the conventional cell.", "The values leave out spin–orbit coupling."], "caution": "Some of these results are doubtful; see the notes after them.", "structure": {"cell": {"a": 7.654, "b": 5.778, "c": 12.435, "beta": 109.32}, "sites": [["Sn", "2a", 0, 0, 0], ["Sn", "4e", 0.1825, 0.173, 0.7028], ["Sn", "4e", 0.3553, 0.7354, 1.0292], ["Se", "4e", 0.0967, 0.1333, 0.372], ["Se", "4e", 0.4298, 0.6148, 0.343]], "relaxed_in": "r²SCAN+rVV10", "starting_structure": "a calculated one from the Open Quantum Materials Database"}, "values": {"conductivity_W_per_m_K": 0.55, "conductivity_by_axis_W_per_m_K": {"a": 0.51, "b": 0.52, "c": 0.55}, "principal_conductivities_W_per_m_K": [0.46, 0.52, 0.66], "isotopically_pure_conductivity_W_per_m_K": 0.55, "conductivity_in_100_nm_grains_W_per_m_K": 0.48, "conductivity_by_axis_within_one_100_nm_grain_W_per_m_K": {"a": 0.43, "b": 0.47, "c": 0.5}, "frequency_below_which_heat_is_carried_in_100_nm_grains_cm-1": {"50%": 25, "90%": 76}, "percent_of_heat_by_the_lowest_three_branches_in_100_nm_grains": 55, "lattice_thermal_diffusivity_mm2_per_s": 0.39, "isochoric_heat_capacity_MJ_per_m3_K": 1.4, "heat_carriers": {"median_free_path_nm": 8.3, "median_speed_km_per_s": 1.2, "median_lifetime_ps": 6.8, "percent_of_heat_capacity_that_carries_half_the_heat": 0.88}, "frequency_below_which_heat_is_carried_cm-1": {"50%": 21, "90%": 69}, "percent_of_heat_by_frequency_cm-1": {"0 to 10": 12, "10 to 20": 35, "20 to 30": 18, "30 to 40": 10, "40 to 50": 6, "50 to 60": 5, "60 to 70": 5, "70 to 80": 2, "80 to 90": 2, "90 to 100": 1, "over 100": 4}, "percent_of_heat_by_branch": {"1": 22, "2": 22, "3": 17, "4": 5, "5": 4, "6": 3, "7 to 54": 27}, "modes_that_carry_the_most_heat": [{"branch": 1, "at": "q = (0, 0, 1/5)", "equivalent_wavevectors": 2, "frequency_cm-1": 7, "speed_km_per_s": 2.2, "lifetime_ps": 45, "percent_of_heat": 3.9}, {"branch": 3, "at": "q = (0, 0, 1/5)", "equivalent_wavevectors": 2, "frequency_cm-1": 16, "speed_km_per_s": 2.7, "lifetime_ps": 24, "percent_of_heat": 3.3}, {"branch": 3, "at": "q = (1/7, 0, 0)", "equivalent_wavevectors": 2, "frequency_cm-1": 19, "speed_km_per_s": 2.6, "lifetime_ps": 20, "percent_of_heat": 3.1}, {"branch": 3, "at": "q = (0, 1/11, 0)", "equivalent_wavevectors": 2, "frequency_cm-1": 14, "speed_km_per_s": 2.5, "lifetime_ps": 23, "percent_of_heat": 2.6}, {"branch": 2, "at": "q = (0, 1/11, 1/5)", "equivalent_wavevectors": 4, "frequency_cm-1": 12, "speed_km_per_s": 1.6, "lifetime_ps": 29, "percent_of_heat": 2.5}, {"branch": 2, "at": "q = (1/7, 0, −1/5)", "equivalent_wavevectors": 2, "frequency_cm-1": 13, "speed_km_per_s": 1.8, "lifetime_ps": 35, "percent_of_heat": 2.4}, {"branch": 2, "at": "q = (0, 1/11, 0)", "equivalent_wavevectors": 2, "frequency_cm-1": 9, "speed_km_per_s": 1.7, "lifetime_ps": 38, "percent_of_heat": 1.9}, {"branch": 2, "at": "q = (1/7, 1/11, 0)", "equivalent_wavevectors": 4, "frequency_cm-1": 12, "speed_km_per_s": 1.4, "lifetime_ps": 26, "percent_of_heat": 1.8}], "heat_capacity_weighted_anharmonic_linewidth_percent_of_frequency": 5.0, "cubic_forces_at_classical_thermal_displacements_percent_of_harmonic": 23, "four_phonon_percent_of_heat_carrying_phonons_scattering": 17, "tunnelling_percent_of_conductivity": 29}, "ground_state": {"method": "r²SCAN+rVV10", "program": "dft", "energy_above_hull_meV_per_atom": 97, "magnetic_order": "none"}, "notes_on_the_results": {"notes": ["The direction of the lowest principal value lies 28° from a.", "The conductivity would be 16% higher without four-phonon scattering, and unchanged in the relaxation-time approximation.", "Our own correction for the longest sound waves, which phono3py's mesh samples poorly, gives 10% of the conductivity.", "The grains' walls are taken to scatter every phonon. The conductivity in grains includes 0.16 W/(m K) of tunnelling, which was calculated again with the walls' scattering added to the modes' widths. The values by axis within one grain include tunnelling.", "Tunnelling isn't calculated again for the mean values without four-phonon scattering and with one isotope of each element, but is held at 0.16 W/(m K).", "By the fitted force constants, the lowest optical mode at Γ is 20 cm⁻¹, with 70% of its kinetic energy on Sn (38% on Sn2 and 26% on Sn3) and 30% on Se (22% on Se2); and the lowest mode of the waves that double the cell, at q = (1/2, 0, 0), is 10 cm⁻¹, moving the atoms mostly along c, with 69% of its kinetic energy on Sn (34% on Sn2 and 23% on Sn3) and 31% on Se (20% on Se1 and 10% on Se2). Under 40 cm⁻¹ the fit can be off by tens of cm⁻¹, and can hide a weak instability. A mode can be low because its atoms are heavy, so these shares needn't show which atom is held most loosely.", "At 300 K its phonons are strongly damped. Heat then also shifts their frequencies, which is left out, and can change the value by a third or more.", "A separate calculation of its harmonic spectrum, by frozen waves, found no imaginary mode at its own wavevectors.", "The remaining notes are on the crystal's structure and ground state.", "The crystal's relaxation moved far from the starting structure.", "In r²SCAN+rVV10, a gap as narrow as this crystal's is often half the real one, or less."]}, "run_times": {"this_property": ["Drawing of randomly displaced supercells: 2 s on 4 vCPUs (AMD EPYC).", "r²SCAN+rVV10 single point, 62 runs: from 27 s (54 atoms, 16 k-points) to 3.0 min (90 atoms, 30 k-points) on 16 vCPUs, summing to 69 min.", "r²SCAN+rVV10 single point, 16 runs: from 2.0 min to 5.8 min (both of those: 72 atoms, 12 k-points) on 4 vCPUs, summing to 58 min.", "r²SCAN+rVV10 single point, 4 runs: from 4 s (72 atoms, 12 k-points) to 5 s (90 atoms, 12 k-points) on one H100 GPU, summing to 18 s.", "r²SCAN DFPT permittivity and Born charges with their ground state (18 atoms, 80 k-points, further k-points of its own for the field's response): 4.7 min on 16 vCPUs (AMD EPYC).", "phono3py and FourPhonon, phonon Boltzmann transport with three-phonon scattering and randomly sampled four-phonon processes, after a fit of force constants to given forces (18 atoms, 385 three-phonon q-points): 6.7 min on 16 vCPUs (AMD EPYC).", "Together these used 25 vCPU-hours and 18 s of an H100."]}}